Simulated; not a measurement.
{"material": "amorphous Sn₃₈Zn₃₄Ga₂₈ oxide", "nominal_atomic_percent": {"Ga": 11.11, "O": 60.32, "Sn": 15.08, "Zn": 13.49}, "how_its_cells_were_made": "The learned potential PET-MAD-S 1.6 cooled 6 melts of about 100 atoms (starting temperature 3300 to 3800 K) at 72 to 83 K/ps, with its pressure corrected to DFT's, to 45% of their starting temperature, and then to 300 K in a few ps. VASP, in r²SCAN+rVV10 without spin, then relaxed each glass's atoms and volume at 0 K. Springs kept the hot anions from pairing. So fast a quench leaves more disorder than a real glass has, and the composition may really crystallise or unmix.", "cells": 6, "density": {"method": "The volume that VASP's r²SCAN+rVV10 gave after the learned potential's quench.", "known_error": "It was 4% from the measured density (root mean square) in 45 oxide glasses and dense films.", "g_per_cm3": 6.05}, "thermal_conductivity": {"method": "Calculated by the harmonic theory of Allen and Feldman, in r²SCAN+rVV10 without spin, by our plane-wave PAW DFT code. That relaxed each cell's atoms again at its volume, to 0.003 eV/Å, and found its force constants by perturbation theory, at 500 eV and Γ. They were interpolated to 4×4×4 wavevectors, with the long-ranged forces of the Born charges. A mode's diffusivity sums its couplings to the others by the heat flux, and we gave that sum's delta function a Gaussian's standard deviation of 1 to 1.1 meV, which is four spacings of the lower half of the modes. The modes have Bose–Einstein statistics, and the structure is frozen at every temperature. Anharmonicity, the long free paths of sound waves, any electrons' heat and a film's interfaces are left out.", "known_error": "It usually reads low, and it failed its check on films. For about 55 bulk oxide glasses at room temperature, it gave a median 0.8 of the measured value, and 0.65 to 1.1 for eight in ten. About a quarter of those were measured as diffusivities, which we multiplied by our own heat capacities. For 19 oxide and nitride films the median was 0.8 too, but that range was 0.5 to 1.6, and it predicted the changes between one laboratory's films no better than assuming none. In–Zn and In–Ga–Zn oxides read 0.45 to 0.75, and no oxide of Hf or Zr could be checked. Other temperatures are nearly unchecked, and the cold values can be much lower still, as Si₃N₄'s was at 100 K.", "numerical_tests": "In tests on three to fourteen oxide cells each, other k-points, a higher cutoff or HSE06 moved the value at 300 K by under 2%. Twice the atoms moved Al₂O₃'s by 2%, and SiO₂'s by −1 ± 8%. VASP's force constants, with our own sum, agreed within 3% in two cells.", "cautions": ["Some of these results are doubtful; see the notes after them."], "at_300_k_w_per_m_k": 0.83, "its_standard_error_over_the_cells": 0.007, "by_cell_at_300_k_w_per_m_k": {"1": 0.845, "2": 0.852, "3": 0.817, "4": 0.842, "5": 0.815, "6": 0.81}, "thermal_diffusivity_at_300_k_mm2_per_s": 0.318, "by_temperature_w_per_m_k": {"100 K": 0.462, "150 K": 0.612, "200 K": 0.712, "250 K": 0.782, "300 K": 0.83, "400 K": 0.889, "500 K": 0.922, "600 K": 0.941}, "notes_on_the_results": {"cautions": ["In cell 1, the Bragg reflections are near or over our limit for a glass, so there may be some crystalline order."]}}, "minimum_thermal_conductivity": {"method": "Cahill and Pohl's formula, for comparison, with the speeds of sound from Voigt's averages of VASP's r²SCAN+rVV10 elastic constants. For those a learned potential proposed how the ions follow a strain.", "known_error": "For about 75 oxides and nitrides, the value at 300 K was a median 1.0 times the measured one, and 0.7 to 1.6 for eight in ten. Such cells' Young's moduli average about a fifth under the measured ones, so the speeds are probably a tenth low.", "longitudinal_and_transverse_speeds_km_per_s": [5.24, 2.68], "at_300_k_w_per_m_k": 0.99, "at_high_temperature_w_per_m_k": 1.1}, "thermodynamics": {"method": "Our harmonic sums over the same r²SCAN+rVV10 modes of our DFT code, at constant volume.", "known_error": "They weren't checked against measurements. They leave out anharmonicity, expansion, the glass transition and the configurational entropy.", "heat_capacity_j_per_g_k": {"100 K": 0.187, "150 K": 0.276, "200 K": 0.344, "250 K": 0.395, "300 K": 0.432, "400 K": 0.48, "500 K": 0.507, "600 K": 0.523}, "vibrational_entropy_at_300_k_j_per_k_and_mole_of_atoms": 20.6, "zero_point_energy_mev_per_atom": 66.2}, "vibrations": {"method": "Our sums over the same harmonic r²SCAN+rVV10 modes and Allen–Feldman diffusivities of our DFT code, with the cells pooled. A participation ratio is 1 where all atoms share a mode's energy equally.", "known_error": "They weren't checked against measurements. In four cells of various glasses, VASP's wavenumbers agreed within about 5 cm⁻¹ (root mean square). So small a cell describes the lowest band poorly, and overstates a localised mode's participation ratio.", "columns": ["per cent of the modes", "their mean diffusivity in mm²/s", "per cent of the conductivity at 300 K", "their mean participation ratio at Γ", "per cent of the infrared intensity at Γ, by the Born charges of every cell"], "by_wavenumber_per_cm": {"0 to 50": [1.5, 0.92, 5.7, 0.19, 0.2], "50 to 100": [7.8, 0.49, 15.6, 0.29, 1.2], "100 to 150": [11.2, 0.415, 18.6, 0.33, 1.9], "150 to 200": [10.0, 0.39, 15.2, 0.39, 3.9], "200 to 250": [8.9, 0.335, 11.1, 0.41, 6.0], "250 to 300": [8.4, 0.267, 8.0, 0.4, 7.6], "300 to 350": [6.8, 0.212, 4.9, 0.35, 9.7], "350 to 400": [5.2, 0.197, 3.2, 0.25, 8.9], "400 to 450": [5.4, 0.203, 3.2, 0.23, 11.6], "450 to 500": [5.8, 0.226, 3.6, 0.25, 12.5], "500 to 550": [6.1, 0.221, 3.3, 0.24, 10.8], "550 to 600": [5.7, 0.221, 2.9, 0.23, 8.7], "600 to 650": [5.4, 0.191, 2.1, 0.2, 6.1], "650 to 700": [4.8, 0.165, 1.5, 0.16, 4.8], "700 to 750": [3.8, 0.124, 0.8, 0.12, 3.3], "750 to 800": [2.3, 0.058, 0.2, 0.06, 1.8], "800 to 850": [0.8, 0.025, 0.0, 0.03, 0.9], "850 to 900": [0.1, 0.0, 0.0, 0.02, 0.0]}}, "dielectric_response": {"method": "Perturbation theory in r²SCAN+rVV10 by our DFT code, on a shifted 2×2×2 mesh, with the ions' part from the harmonic modes at Γ. One soft mode can dominate that part in a cell, so these are medians over every cell.", "known_error": "These weren't themselves checked against measurements. In 356 oxide cells both constants were a median 2% above those of a method in VASP, whose static constant erred by about 25% against measured oxides. That one was 1.6 to 1.8 times too high for five of nine films with much La or Zr, and only 0.4 to 0.6 of the four highest measured constants, those of Nb₂O₅, SrTa₂O₆, LaLuO₃ and a bismuth borate.", "electronic_dielectric_constant": 4.09, "static_dielectric_constant": 14.4, "mean_born_charges_e": {"Ga": 3.02, "O": -2.05, "Sn": 4.0, "Zn": 2.21}}, "run_times": ["r²SCAN+rVV10 relaxation, perturbation theory with a field and Allen–Feldman sums in our DFT code, 6 runs (96 to 103 atoms): 639 to 844 s each on 16 vCPUs (AMD EPYC)."]}